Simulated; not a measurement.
{"formula": "SrC2", "space_group": "I4/mmm", "property": "relaxed structure and ground state", "method": {"name": "PBEsol", "program": "VASP 6.6.1", "in_general": "The crystal is relaxed with density functional theory in VASP, a plane-wave PAW code, using PBEsol, a GGA functional, with spin. DFT starts from a learned potential's guess (PET-MAD or PET-OMat) where that lies near the starting structure, and from the starting structure too where the guess goes far. A few collinear magnetic orders are tried wherever a moment survives, and the relaxation keeps the starting symmetry unless such an order lowers it. All this is at 0 K, for perfectly ordered crystals, without zero-point energy, spin–orbit coupling, a Hubbard U or long-range dispersion forces. VASP gives the energies, forces and stresses, and our own optimiser moves the atoms and the cell, with the stress corrected for the finite cutoff."}, "structure": {"cell": {"a": 4.052, "c": 6.747}, "sites": [["Sr", "2a", 0, 0, 0], ["C", "4e", 0, 0, 0.4066]], "relaxed_in": "PBEsol", "starting_structure": "a calculated one from the Materials Project", "before_relaxation": {"space_group": "I4/mmm", "cell": {"a": 4.098, "c": 6.813}, "sites": [["Sr", "2a", 0, 0, 0], ["C", "4e", 0, 0, 0.4079]]}}, "values": {"volume_Å3_per_atom": 18.47, "density_g_per_cm3": 3.35, "formation_energy_eV_per_atom": 0.096, "band_gap_eV": 1.42, "least_direct_gap_eV": 2.26, "magnetic_order": "none"}, "notes_on_the_results": {"notes": ["Relaxed SrC₂: space group I4/mmm, 3 atoms in the primitive cell, 18.47 Å³ per atom, 3.35 g/cm³", "Neighbours: Sr has 10 C (2 at 2.74 and 8 at 2.93 Å). C has 1 C at 1.26 Å and 5 Sr (1 at 2.74 and 4 at 2.93 Å).", "Formation energy: 0.096 eV per atom, from fcc Sr (space group Fm-3m) and graphite (space group P6_3/mmc).", "Magnetism: no moments survive from a start with parallel spins.", "Band gap (PBEsol): 1.42 eV, indirect, from a point near k = (0, 0, 0.8) to the zone-boundary point k = (0.5, 0.5, 0). The least direct gap is 2.26 eV, at the zone-boundary point k = (0.5, 0.5, 0). Here k is in the reciprocal axes of the conventional cell."]}, "run_times": {"this_calculation": ["VASP, PBEsol single point, 2 runs (3 atoms): 9 s (75 k-points, spin-polarised, light settings) and 11 s (432 k-points) on 16 vCPUs.", "The learned potential PET-OMat, finite-difference Hessian to precondition DFT's relaxation (3 atoms): 11 s on 4 vCPUs (AMD EPYC).", "VASP, PBEsol relaxation (3 atoms, 75 k-points, 4 steps): 11 s on 16 vCPUs (AMD EPYC).", "VASP, PBEsol single point with band energies (3 atoms, 200 k-points, bands at 117 k-points): 13 s on 16 vCPUs (Intel Xeon).", "Together these used 12 vCPU-minutes."]}}